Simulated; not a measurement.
{"material": "amorphous Al₃₈Sn₃₅In₂₇ oxide", "nominal_atomic_percent": {"Al": 14.21, "In": 10.09, "O": 62.62, "Sn": 13.08}, "how_its_cells_were_made": "The learned potential PET-MAD-S 1.6 cooled 6 melts of about 99 atoms (starting temperature 3600 to 3900 K) at 79 to 86 K/ps, with its pressure corrected to DFT's, to 45% of their starting temperature, and then to 300 K in a few ps. VASP, in r²SCAN+rVV10 without spin, then relaxed each glass's atoms and volume at 0 K. Springs kept the hot anions from pairing. So fast a quench leaves more disorder than a real glass has, and the composition may really crystallise or unmix.", "cell": "Number 4 of 6. One cell's values scatter about the glass's.", "atoms_in_the_cell": {"Al": 14, "In": 10, "O": 62, "Sn": 13}, "structure": {"method": "A learned potential's quench, last relaxed in r²SCAN+rVV10 by our DFT code.", "cubic_cell_side_angstrom": 10.634, "positions_angstrom": {"Al": [[5.34, 10.46, 2.69], [0.79, 10.61, 5.47], [1.16, 3.09, 4.61], [0.47, 0.29, 8.75], [8.9, 2.36, 10.24], [2.8, 4.1, 9.7], [0.42, 3.51, 8.86], [7.25, 7.94, 1.74], [5.3, 6.15, 7.88], [6.45, 1.93, 7.78], [6.46, 7.2, 5.09], [3.56, 4.1, 3.06], [0.62, 7.77, 4.0], [5.64, 8.24, 10.25]], "In": [[1.11, 2.07, 1.41], [4.14, 10.33, 8.57], [6.26, 3.84, 5.12], [9.37, 2.03, 5.89], [3.62, 7.63, 2.86], [3.36, 3.91, 6.62], [4.8, 5.52, 0.64], [1.22, 5.7, 1.18], [9.57, 7.14, 8.57], [3.51, 8.3, 5.95]], "O": [[4.9, 10.06, 6.51], [2.25, 7.55, 4.53], [0.74, 5.38, 8.48], [9.6, 4.01, 9.86], [10.52, 1.8, 9.42], [6.09, 9.31, 8.81], [8.46, 8.72, 7.93], [10.51, 9.35, 4.5], [5.17, 0.92, 4.02], [0.7, 7.48, 7.23], [3.75, 9.67, 2.4], [2.49, 10.19, 5.53], [6.08, 1.11, 1.65], [4.93, 7.71, 4.45], [0.95, 10.47, 1.43], [2.19, 3.24, 8.33], [10.12, 6.85, 0.01], [7.37, 8.48, 0.09], [9.06, 8.66, 2.11], [1.7, 4.64, 5.5], [6.72, 9.31, 2.8], [7.6, 8.62, 5.18], [10.06, 3.52, 7.31], [5.32, 1.37, 9.17], [10.05, 3.88, 4.74], [0.32, 1.47, 4.63], [5.0, 2.29, 6.66], [10.15, 6.52, 4.54], [7.56, 2.84, 6.37], [0.03, 0.34, 7.02], [4.45, 9.51, 10.52], [7.6, 3.54, 3.49], [7.62, 2.71, 8.88], [6.15, 4.74, 7.3], [1.8, 8.3, 10.45], [7.88, 5.87, 9.37], [2.17, 0.11, 9.24], [3.22, 1.43, 0.85], [8.08, 0.82, 0.04], [5.27, 6.69, 9.53], [3.36, 8.41, 7.98], [4.52, 3.88, 9.91], [3.15, 5.69, 2.25], [1.0, 7.6, 2.26], [5.42, 7.4, 1.38], [1.98, 3.24, 3.01], [8.93, 5.92, 6.93], [7.78, 6.25, 2.04], [2.75, 5.84, 10.22], [10.09, 9.66, 9.69], [3.58, 5.83, 7.49], [9.68, 2.18, 1.41], [4.8, 3.71, 1.84], [1.47, 3.74, 0.18], [10.05, 4.92, 1.97], [8.3, 0.93, 3.91], [7.48, 0.46, 7.49], [7.51, 3.42, 0.71], [2.53, 2.29, 5.55], [4.34, 4.27, 4.62], [7.25, 5.74, 4.69], [5.96, 7.4, 6.78]], "Sn": [[8.01, 9.98, 9.46], [0.03, 8.7, 0.81], [2.73, 10.09, 0.58], [0.15, 5.47, 6.35], [5.04, 2.26, 0.36], [2.13, 7.0, 8.66], [6.79, 9.28, 6.93], [3.96, 0.96, 5.49], [8.59, 9.65, 3.77], [8.89, 5.16, 3.63], [7.86, 2.05, 2.22], [8.1, 4.38, 7.93], [8.65, 5.23, 0.48]]}}, "density": {"method": "The volume that VASP's r²SCAN+rVV10 gave after the learned potential's quench.", "known_error": "It was 4% from the measured density (root mean square) in 45 oxide glasses and dense films.", "g_per_cm3": 5.61}, "thermal_conductivity": {"method": "Calculated by the harmonic theory of Allen and Feldman, in r²SCAN+rVV10 without spin, by our plane-wave PAW DFT code. That relaxed the cell's atoms again at its volume, to 0.003 eV/Å, and found its force constants by perturbation theory, at 500 eV and Γ. They were interpolated to 4×4×4 wavevectors, with the long-ranged forces of the Born charges. A mode's diffusivity sums its couplings to the others by the heat flux, and we gave that sum's delta function a Gaussian's standard deviation of 1.3 meV, which is four spacings of the lower half of the modes. The modes have Bose–Einstein statistics, and the structure is frozen at every temperature. Anharmonicity, the long free paths of sound waves, any electrons' heat and a film's interfaces are left out.", "known_error": "It usually reads low, and it failed its check on films. For about 55 bulk oxide glasses at room temperature, it gave a median 0.8 of the measured value, and 0.65 to 1.1 for eight in ten. About a quarter of those were measured as diffusivities, which we multiplied by our own heat capacities. For 19 oxide and nitride films the median was 0.8 too, but that range was 0.5 to 1.6, and it predicted the changes between one laboratory's films no better than assuming none. In–Zn and In–Ga–Zn oxides read 0.45 to 0.75, and no oxide of Hf or Zr could be checked. Other temperatures are nearly unchecked, and the cold values can be much lower still, as Si₃N₄'s was at 100 K.", "at_300_k_w_per_m_k": 0.782, "along_x_y_and_z_at_300_k_w_per_m_k": [0.761, 0.794, 0.79], "by_temperature_w_per_m_k": {"100 K": 0.376, "150 K": 0.529, "200 K": 0.642, "250 K": 0.723, "300 K": 0.782, "400 K": 0.855, "500 K": 0.897, "600 K": 0.922}}, "dielectric_response": {"method": "Perturbation theory in r²SCAN+rVV10 by our DFT code, on a shifted 2×2×2 mesh, with the ions' part from the harmonic modes at Γ. One soft mode can dominate that part in a cell.", "known_error": "These weren't themselves checked against measurements. In 356 oxide cells both constants were a median 2% above those of a method in VASP, whose static constant erred by about 25% against measured oxides. That one was 1.6 to 1.8 times too high for five of nine films with much La or Zr, and only 0.4 to 0.6 of the four highest measured constants, those of Nb₂O₅, SrTa₂O₆, LaLuO₃ and a bismuth borate.", "electronic_dielectric_constant": 3.76, "static_dielectric_constant": 12.6, "mean_born_charges_e": {"Al": 2.87, "In": 3.3, "O": -2.01, "Sn": 3.96}}, "run_times": ["r²SCAN+rVV10 relaxation, perturbation theory with a field and Allen–Feldman sums in our DFT code (99 atoms): 495 s on 16 vCPUs (AMD EPYC)."]}